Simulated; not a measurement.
{"material": "amorphous Sb₄₀Si₂₂Se₃₈", "family": "infrared chalcogenide glasses", "design": {"base": "Se", "second": "Si", "second_percent": 22, "third": "Sb", "third_percent": 40, "fourth": null, "fourth_percent": 0}, "nominal_atomic_percent": {"Sb": 40.0, "Se": 38.0, "Si": 22.0}, "method": "One cell of this glass, which learned potentials quenched from the melt and DFT then relaxed. One cell's values scatter about the glass's. The melts were cooled under a load, which was chosen to bring six trial glasses near their measured densities. So fast a quench leaves more disorder than a real glass has, and the composition may really crystallise or unmix. VASP then calculated the cells in r²SCAN+rVV10 at one k-point, without spin. A cell counts as relaxed if no force is over 0.15 eV/Å. A learned potential proposes how the ions follow a strain or a field, and directions in which it slides are pinned. That can leave one cell's modulus a fifth too high. The moduli are Voigt's averages, an upper bound. Neighbours are counted within 0.4 Å of the sum of their covalent radii but not across four-membered rings, and their means are over the atoms. The mean bond length averages each kind of bond's median. The formation energy is from the elements' crystals and molecules, whose runs had their own cutoff and k-meshes, with no correction. The electrons' responses are plain r²SCAN's. The spectrum is of independent electrons on a finer mesh, with the empty bands raised by HSE06's shift. Tauc's line is fitted where α is 100,000 to 400,000 per cm. The index is at 1550 nm, from that spectrum alone. The index leaves out the defects' absorption, below the Tauc gap or under 0.25 eV in r²SCAN. A nearly gapless cell's index can be a fifth from the others'.", "check_against_measurements": {"summary": "Against measurements on chalcogenide films and glasses, this method's mean error, and its root-mean-square error in a change, were: density 3% low and 4% (32 cases, and 1 with no value); Young's modulus 14% low and 20% (32 cases); index 7% high and 11% (18 cases); dielectric constant κ 4% high and 24% (8 cases, and 2 with no value); Tauc gap 22% low and 29% (27 cases). Over amorphous materials of all sorts, they were 1% high and 2% for 50 bond lengths, and 1% high and 13% for 53 coordination numbers. Between like materials the Tauc gap did no better than predicting no change. There were too few cases to judge dielectric constant κ. No formation energy or thermal conductivity was compared.", "properties": {"density": {"bar": "met", "least_change_taken_as_resolved": "10%"}, "Young's modulus": {"bar": "missed, with an error in a change of 20%, against a bar of 13% and 44% for predicting no change", "least_change_taken_as_resolved": "22%"}, "refractive index": {"bar": "missed, with an error in a change of 11%, against a bar of 3.5% and 22% for predicting no change", "least_change_taken_as_resolved": "13%"}, "mean bond length": {"bar": "missed, with an error in a change of 2.7% among films, against a bar of 2% and 22% for predicting no change", "least_change_taken_as_resolved": "4%"}, "mean coordination number": {"bar": "missed, with an error in a change of 13% (15% among films), against a bar of 10% and 69% for predicting no change", "least_change_taken_as_resolved": "17%"}}, "failed": {"Tauc gap, between like materials": "an error in a change of 29%, against a bar of 9% and 24% for predicting no change"}}, "caution": "Some of these results are doubtful; see the notes after them.", "atoms_in_the_cell": {"Sb": 40, "Se": 38, "Si": 22}, "density_g_per_cm3": 4.44, "youngs_modulus_gpa": 18.897, "mean_coordination": 2.86, "mean_bond_length_angstrom": 2.566, "formation_energy_ev_per_atom": -0.138, "static_dielectric_constant": 16.91, "refractive_index": 3.6, "tauc_gap_ev": 0.8, "bulk_modulus_gpa": 16.223, "shear_modulus_gpa": 7.236, "electronic_dielectric_constant": 12.053, "hse06_gap_between_levels_at_gamma_ev": 0.886, "failures": [], "structure_from_the_learned_potential": {"cubic_cell_side_angstrom": 14.583, "positions_angstrom": {"Sb": [[1.446, 1.332, 1.866], [1.394, 0.219, 4.58], [0.342, 13.602, 13.943], [2.809, 4.808, 13.766], [10.285, 1.256, 12.814], [4.203, 2.237, 14.09], [13.307, 13.892, 7.134], [10.193, 12.104, 7.987], [7.295, 0.393, 6.0], [5.14, 12.703, 0.921], [13.62, 11.181, 8.006], [7.349, 12.208, 13.692], [10.509, 10.195, 2.004], [8.078, 1.163, 1.007], [3.115, 5.258, 1.994], [5.766, 1.333, 8.315], [6.08, 0.156, 2.779], [8.057, 0.247, 9.502], [6.548, 12.203, 6.359], [12.425, 0.862, 10.786], [12.202, 4.483, 10.525], [0.064, 1.594, 12.694], [6.975, 2.765, 13.364], [1.365, 12.768, 7.476], [3.278, 14.113, 13.635], [4.106, 2.331, 2.33], [12.284, 1.258, 1.803], [1.32, 14.525, 9.803], [7.631, 0.154, 12.32], [1.433, 5.234, 9.798], [13.036, 10.313, 5.262], [10.029, 0.227, 7.026], [12.652, 3.044, 14.183], [9.409, 12.793, 1.187], [9.097, 11.105, 5.482], [10.096, 13.53, 4.34], [11.649, 13.88, 14.364], [3.8, 11.544, 3.961], [3.918, 13.806, 10.856], [12.924, 13.037, 4.382]], "Se": [[10.124, 7.928, 9.795], [3.834, 13.991, 4.959], [8.448, 3.511, 10.652], [13.412, 3.625, 8.373], [7.553, 10.907, 10.402], [9.566, 2.835, 4.458], [13.671, 7.448, 8.19], [12.597, 12.833, 10.94], [4.458, 10.159, 12.449], [5.159, 5.875, 13.338], [3.12, 3.259, 10.48], [4.016, 10.405, 8.967], [10.211, 7.152, 13.559], [7.24, 11.194, 2.822], [1.444, 11.96, 2.854], [11.131, 5.584, 6.282], [11.913, 7.371, 3.163], [10.007, 4.613, 1.293], [2.567, 7.257, 11.082], [6.082, 8.129, 6.235], [3.957, 5.277, 7.647], [14.428, 4.864, 11.804], [4.819, 8.376, 2.582], [10.226, 10.554, 12.671], [12.944, 10.136, 0.95], [13.132, 2.502, 5.118], [5.639, 5.127, 4.464], [0.344, 5.775, 5.551], [1.032, 8.283, 2.854], [1.019, 10.701, 11.236], [7.202, 8.97, 14.382], [13.115, 8.375, 11.575], [2.108, 2.466, 5.823], [6.414, 7.691, 10.358], [8.193, 7.56, 3.143], [14.103, 6.654, 0.13], [2.541, 9.971, 5.659], [7.751, 5.069, 7.588]], "Si": [[12.243, 7.064, 9.923], [6.152, 7.303, 4.106], [0.997, 3.826, 2.45], [6.928, 9.132, 2.06], [13.741, 4.687, 1.274], [11.49, 4.043, 4.62], [4.681, 6.416, 11.154], [3.188, 11.319, 10.922], [0.814, 10.156, 4.179], [5.887, 5.875, 6.619], [13.597, 8.129, 1.799], [0.234, 12.847, 11.464], [13.265, 5.499, 7.072], [7.727, 12.404, 8.67], [5.585, 9.786, 10.49], [10.876, 8.539, 11.871], [4.789, 4.607, 9.703], [9.515, 9.171, 14.379], [9.946, 2.494, 2.202], [0.52, 3.649, 4.728], [11.851, 5.163, 2.573], [6.841, 3.606, 9.125]]}}, "structure_relaxed_by_dft": {"cubic_cell_side_angstrom": 14.697, "positions_angstrom": {"Sb": [[1.623, 1.365, 1.913], [1.395, 0.266, 4.61], [0.033, 13.732, 14.14], [2.824, 4.837, 13.9], [10.328, 1.119, 12.856], [4.289, 2.306, 14.372], [13.567, 13.989, 7.307], [10.281, 12.35, 8.118], [7.332, 0.471, 6.078], [5.152, 12.786, 0.775], [13.844, 11.233, 8.058], [7.39, 12.175, 13.758], [10.572, 10.238, 2.03], [8.188, 1.203, 0.828], [3.173, 5.282, 1.966], [5.815, 1.354, 8.402], [6.215, 0.104, 2.597], [8.076, 0.265, 9.639], [6.634, 12.376, 6.421], [12.419, 0.723, 10.802], [12.32, 4.498, 10.569], [14.588, 1.555, 12.765], [7.012, 2.815, 13.311], [1.5, 12.844, 7.679], [3.193, 14.31, 13.89], [4.266, 2.34, 2.575], [12.286, 1.251, 1.692], [1.342, 14.611, 10.03], [7.594, 0.101, 12.429], [1.452, 5.191, 9.828], [13.206, 10.495, 5.284], [10.101, 0.345, 7.024], [12.674, 3.139, 14.254], [9.301, 12.797, 1.247], [9.219, 11.293, 5.622], [10.257, 13.734, 4.425], [11.63, 13.859, 14.461], [3.837, 11.765, 3.931], [3.928, 13.949, 11.136], [13.085, 13.242, 4.52]], "Se": [[10.2, 7.935, 9.905], [3.849, 14.19, 4.983], [8.56, 3.563, 10.705], [13.491, 3.599, 8.416], [7.706, 10.78, 10.233], [9.653, 2.827, 4.426], [13.744, 7.448, 8.225], [12.69, 12.805, 10.937], [4.583, 10.223, 12.53], [5.091, 6.054, 13.4], [3.164, 3.28, 10.56], [4.036, 10.641, 9.088], [10.289, 7.205, 13.692], [7.338, 11.303, 2.877], [1.495, 12.082, 2.762], [11.219, 5.537, 6.295], [12.028, 7.38, 3.224], [10.082, 4.691, 1.316], [2.549, 7.295, 11.002], [6.092, 8.158, 6.302], [4.025, 5.195, 7.677], [14.558, 4.893, 11.849], [4.891, 8.475, 2.616], [10.322, 10.587, 12.772], [13.023, 10.202, 1.024], [13.258, 2.508, 5.071], [5.691, 5.181, 4.488], [0.328, 5.794, 5.595], [1.021, 8.379, 2.889], [1.101, 10.822, 11.593], [7.289, 9.088, 14.539], [13.209, 8.363, 11.649], [2.068, 2.495, 5.892], [6.374, 7.731, 10.347], [8.252, 7.644, 3.219], [14.181, 6.685, 0.163], [2.585, 10.167, 5.629], [7.8, 5.097, 7.645]], "Si": [[12.331, 7.092, 9.975], [6.189, 7.369, 4.157], [1.054, 3.869, 2.452], [7.01, 9.227, 2.126], [13.876, 4.686, 1.281], [11.592, 4.026, 4.601], [4.654, 6.47, 11.189], [3.246, 11.449, 11.124], [0.849, 10.314, 4.142], [5.931, 5.894, 6.661], [13.695, 8.171, 1.846], [0.17, 12.93, 11.659], [13.351, 5.483, 7.111], [7.784, 12.537, 8.757], [5.638, 9.866, 10.518], [10.964, 8.559, 11.981], [4.842, 4.629, 9.773], [9.609, 9.24, 14.508], [9.991, 2.532, 2.145], [0.532, 3.691, 4.73], [11.969, 5.186, 2.568], [6.912, 3.646, 9.212]]}}, "notes_on_the_results": {"known_limit": "A later test found that the cells of amorphous Sb₄₀Si₂₂Se₃₈ have partly unmixed. On average, Sb is 64% of the atoms in a cell's richer half and 18% in the other, where a random mix would give about 48% and 32%. The means over the cells may therefore depend on their size, and needn't be a uniform film's."}, "run_times": ["melt and quench on a learned NEP in LAMMPS, and an anneal on PET-MAD-S 1.6, 6 runs (100 atoms): 661 to 1,560 s each on 4 vCPUs (AMD EPYC, Intel Xeon).", "r²SCAN+rVV10 relaxation in VASP, 6 runs (100 atoms): 360 to 2,335 s each on 16 vCPUs (AMD EPYC, Intel Xeon).", "r²SCAN response to a field in VASP, 4 runs (100 atoms): 2,670 to 7,060 s each on 16 vCPUs (AMD EPYC, Intel Xeon).", "r²SCAN+rVV10 force constants in VASP, 4 runs (100 atoms): 608 to 1,236 s each on 16 vCPUs (AMD EPYC).", "r²SCAN+rVV10 elastic constants in VASP, 6 runs (100 atoms): 650 to 1,425 s each on 16 vCPUs (AMD EPYC, Intel Xeon).", "HSE06 levels in VASP, 4 runs (100 atoms): 126 to 216 s each on 16 vCPUs (AMD EPYC, Intel Xeon).", "r²SCAN optical spectrum in VASP, 4 runs (100 atoms): 496 to 789 s each on 16 vCPUs (AMD EPYC)."]}